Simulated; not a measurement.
{"formula": "KAgYBr6", "space_group": "C2", "property": "magnetic ground state among collinear orders", "method": {"name": "r²SCAN+rVV10", "program": "dft", "known_error": "On insulators without a U in our tests, it told rightly whether a magnet has a net moment or is an antiferromagnet in 124 of 135, missed measured ordered moments by 0.4 μB on average, and gave an order to 9 of 22 that really have none. Its competing phases and elements may have used any of our builds. Put on one zero, their energies agreed within 0.13 meV per atom in nine of ten, but about one magnetic run in fifty ended in another state."}, "notes": ["The moments are spins alone, and a site's is that within a sphere whose radius is about 0.4 of its atom's shortest bond.", "A label such as Br1 counts that element's sites, in the structure's order.", "Without a U, the gap in r²SCAN+rVV10 of a compound with moments on an open d shell can be several times too narrow."], "caution": "Some of these results are doubtful; see the notes after them.", "structure": {"cell": {"a": 7.454, "b": 11.746, "c": 6.976, "beta": 94.93}, "sites": [["K", "2a", 0, 0, 0], ["Ag", "2b", 0, 0.3199, 0.5], ["Y", "2b", 0, 0.6664, 0.5], ["Br", "4c", 0.1208, 0.4802, 0.7375], ["Br", "4c", 0.1845, 0.804, 0.7602], ["Br", "4c", 0.187, 0.1655, 0.7034]], "relaxed_in": "r²SCAN+rVV10", "starting_structure": "a calculated one from the Alexandria database"}, "values": {"magnetic_order": "antiferromagnetic", "kind_of_order_is_decided_in_this_method": true, "net_moment_μB_per_formula_unit": 0.0, "site_moments_μB": {"Ag": [0.32, -0.32], "Br1": [0.12, -0.12], "Br3": [0.11, -0.11]}, "list_of_orders": [{"order": "the ground state's order (spins opposed in all of the Ag–Ag pairs at 6.96 Å and none at 6.98 Å)", "energy_meV_per_magnetic_atom": -1.8}, {"order": "spins opposed in half of the Ag–Ag pairs at 6.96 Å and all at 6.98 Å", "energy_meV_per_magnetic_atom": -1.8}, {"order": "spins opposed in half of the Ag–Ag pairs at 6.96 Å and none at 6.98 Å", "energy_meV_per_magnetic_atom": -1.5}, {"order": "spins opposed in none of the Ag–Ag pairs at 6.96 Å and all at 6.98 Å", "energy_meV_per_magnetic_atom": -1.5}, {"order": "parallel spins", "energy_meV_per_magnetic_atom": 0}]}, "ground_state": {"method": "r²SCAN+rVV10", "program": "dft", "energy_above_hull_meV_per_atom": 53}, "notes_on_the_results": {"notes": ["By their coarse meshes of k-points, the list's energies can be several meV off.", "Spins are opposed in all of the Ag–Ag pairs at 6.96 Å and in none at 6.98 Å. The spins form alternating (010) layers, 5.9 Å apart. With its spins parallel, the net moment is 1.00 μB per formula unit, which counts the spin outside the spheres too.", "This is the lowest state found from seven collinear starts. The list's distances and energies, per Ag, are from rougher runs with fewer k-points, on the structure relaxed from parallel spins. With the full k-points, and relaxed only where that promised a gain, this state lies 1.8 meV per Ag below parallel spins. Relaxing this order promised next to no gain, so its structure is the one to which the parallel start relaxed. The list leaves out further states, from −1.0 up."]}}